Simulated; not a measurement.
{"formula": "HfNbIn2", "space_group": "P4/mmm", "property": "electric field gradients and quadrupole couplings", "method": {"name": "r²SCAN", "program": "dft", "known_error": "In our tests on 74 crystals, 83 quadrupole couplings of various elements lay typically 10% from the measured ones, and within 25% four times in five, though small ones can be far off."}, "notes": ["The gradients are for atoms at rest. Vzz is the tensor's principal value of largest size. A coupling is the size of eQVzz/h, for the isotope's tabulated quadrupole moment Q (Stone, IAEA, INDC(NDS)-0833, 2021).", "Spin–orbit coupling is left out, which can move the gradients at and beside Hf and In. In our tests it moved some heavy elements' by next to nothing, and Bi's in Bi₂Se₃ by over half."], "caution": "Some of these results are doubtful; see the notes after them.", "values": {"sites": {"Hf": {"Vzz_1e21_V_per_m2": 17.9, "asymmetry": 0.0, "isotope": "177Hf", "quadrupole_coupling_size_MHz": 1462, "highest_NQR_line_MHz": 313}, "Nb": {"Vzz_1e21_V_per_m2": 5.48, "asymmetry": 0.0, "isotope": "93Nb", "quadrupole_coupling_size_MHz": 42.4, "highest_NQR_line_MHz": 7.07}, "In": {"Vzz_1e21_V_per_m2": -13.6, "asymmetry": 0.09, "Vzz_axis": "along c", "isotope": "115In", "quadrupole_coupling_size_MHz": 254, "highest_NQR_line_MHz": 42.2}}}, "structure": {"cell": {"a": 4.245, "c": 4.508}, "sites": [["Hf", "1a", 0, 0, 0], ["Nb", "1c", 0.5, 0.5, 0], ["In", "2e", 0, 0.5, 0.5]], "relaxed_in": "r²SCAN", "starting_structure": "a calculated one from the Alexandria database"}, "ground_state": {"method": "r²SCAN", "program": "dft", "energy_above_hull_meV_per_atom": 30, "magnetic_order": "none"}, "notes_on_the_results": {"notes": ["By Löwdin's projections, In's p orbital along the axis of Vzz holds 0.94 electrons, and the two across it 0.71 each on average. These counts move charge from anions to cations, so they compare only between sites with like neighbours, and to about 0.03 electron. In our tests such counts followed large changes of a gradient, but not always those of about 10%.", "At Hf and Nb, a coarser mesh of k-points may change the gradient by up to a quarter, or by 0.04 × 10²¹ V/m² where it is small."]}, "run_times": {"this_property": ["r²SCAN single point with electric field gradients (4 atoms, 12,274 k-points): 12 s on 16 vCPUs (AMD EPYC).", "r²SCAN single point with electric field gradients (4 atoms, 4,704 k-points): 29 s on 4 vCPUs (AMD EPYC).", "r²SCAN single point (4 atoms, 2,420 k-points): 22 s on 4 vCPUs (AMD EPYC).", "Together these used 6.6 vCPU-minutes."]}}